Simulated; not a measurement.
{"formula": "MgPSeS2", "space_group": "C2/m", "property": "point defect", "of": {"defect": "Se vacancy"}, "method": {"name": "DD-RSH-CAM supercell at one k-point, with the atoms held where r²SCAN+rVV10 left them after a search in PBEsol, and corrected for its size", "program": "VASP 6.6.1, with our DFT code for the band gap and the permittivities, and pydefect 0.10.1 for the correction", "known_error": "Seven anion vacancies' levels were 0.2 eV from measured ones on average."}, "notes": ["Charges from +2 to −4 were calculated, in a supercell of 50 atoms whose images lie 10.6 Å apart. There, at one mean-value k-point, away from Γ, VASP relaxed 16 defect structures with PBEsol, and then, with r²SCAN+rVV10, the best at each charge that the defect held. A relaxation stops, often at its first step in the second functional, once it is predicted to gain under 4 meV more in the first or 8 meV in the second, and that gain is counted. One that runs out of steps may have up to 50 meV left. The size correction (after Kumagai and Oba) uses a static permittivity of 4.5 to 9.5 by axis.", "Only the nearest neighbours are listed, so longer bonds may be left out.", "The remaining notes are on the crystal's structure and ground state.", "The gap in r²SCAN+rVV10 is typically 20 to 30% too narrow, by our tests."], "caution": "Some of these results are doubtful; see the notes after them.", "values": {"host_band_gap_eV": 4.09, "stable_charges": null, "transition_levels": [{"charges": "+2/+1", "above_valence_band_eV": 0.49, "below_conduction_band_eV": 3.59}, {"charges": "+1/0", "above_valence_band_eV": 0.68, "below_conduction_band_eV": 3.41}, {"charges": "0/-2", "above_valence_band_eV": null, "below_conduction_band_eV": null}, {"charges": "-2/-3", "above_valence_band_eV": null, "below_conduction_band_eV": null}]}, "structure": {"cell": {"a": 6.222, "b": 10.607, "c": 6.987, "beta": 106.26}, "sites": [["Mg", "4g", 0, 0.1696, 0], ["P", "4i", 0.4397, 0, 0.836], ["Se", "4i", 0.2545, 0, 0.2606], ["S", "8j", 0.2409, 0.3385, 0.239]], "relaxed_in": "r²SCAN+rVV10", "starting_structure": "a calculated one from the Open Quantum Materials Database"}, "ground_state": {"method": "r²SCAN+rVV10", "program": "our DFT code", "energy_above_hull_meV_per_atom": 5, "magnetic_order": "none"}, "notes_on_the_results": {"notes": ["VASP then ran DD-RSH-CAM on seven of the defect's structures and on the perfect cell, with the atoms held. Those are the states that were stable in r²SCAN or might become so, and the hybrid hasn't tested any other charge. The valence-band top is the perfect cell's highest level, moved by r²SCAN's step from its k-point to the true top, and the gap of 4.1 eV is DD-RSH-CAM's by our DFT code. DD-RSH-CAM's share of exact exchange falls from 100% at short range to 20% at long range, which is the inverse of the crystal's electronic permittivity, and is half way between at 0.4 Å.", "The study in r²SCAN has these doubts. At a charge of −2, but for the move of the conduction-band bottom to HSE06's, electrons are bound hardly more deeply than in the perfect crystal, if at all, and may lie on the host. So that charge isn't counted. Whether a charge more negative than 0 is stable isn't known, since that turns on an energy that this method can't give. The hybrid ran only on its structures, so a level beside a charge of −2 isn't settled here either.", "As the Fermi level rises through the gap, the defect's charge seems to go from +2 to +1, then 0, then −2, then −3. (+2/+1) lies 0.49 eV above the valence-band top and 3.59 eV below the conduction-band bottom. (+1/0) lies 0.68 eV above the valence-band top and 3.41 eV below the conduction-band bottom. (0/−2) isn't settled, and came out 3.45 eV above the valence-band top and 0.63 eV below the conduction-band bottom. It takes more than one electron at once, but there the charge −1 lies 0.10 eV higher, so near that a negative U isn't shown. (−2/−3) isn't settled, and came out 4.04 eV above the valence-band top and 0.04 eV below the conduction-band bottom.", "Counting from the valence-band top, the study from r²SCAN+rVV10's energies, in HSE06's gap of 3.4 eV, has (+1/0) at 0.38 eV; (0/−2) at 2.96 eV. That puts (+1/0) 3.07 eV and (0/−2) 0.49 eV below HSE06's conduction-band bottom. Not all of that study's levels are settled.", "At a charge of 0, one S atom nearby moves 3.5 Å, into the empty site, and then has 1 P at 2.11 Å and 1 Mg at 2.57 Å. At a charge of +1, with one unpaired electron and 77% of the atoms' spin on one P and two S, one S atom nearby moves 3.5 Å, into the empty site, and then has 1 P at 2.02 Å. At a charge of −2, its nearest P (at first 2.19 Å away) moves about 0.15 Å inwards. At a charge of +2, its nearest P (at first 2.19 Å away) moves about 0.9 Å outwards, and one P and one Se have formed a bond of 2.41 Å. At a charge of −3, with one unpaired electron and 88% of the atoms' spin on one Se, one P and two S, its nearest P (at first 2.19 Å away) moves about 0.1 Å inwards.", "At a charge of +1, DD-RSH-CAM leaves a force of 0.7 eV/Å, net of any in the perfect cell, on an atom, so that state might gain up to some tenths of an eV by relaxing.", "That near the conduction-band bottom, and at so high a charge, (−2/−3) may not lie in the gap at all, given the error of the correction for the cell's size.", "The charge +1 is stable by only 0.10 eV, which is within this method's error, so it may not be stable at all."]}, "run_times": {"this_property": ["Our DFT code, r²SCAN DFPT permittivity and Born charges with their ground state (10 atoms, 84 k-points, further k-points of its own for the field's response): 22 s on 16 vCPUs (AMD EPYC).", "Our DFT code, RPA@r²SCAN dielectric matrix at one q-point with its ground state (10 atoms, 3 k-points, 923 empty bands, 150 eV screening cutoff): 15 s on 16 vCPUs (Intel Xeon).", "Our DFT code, DD-RSH-CAM single point (10 atoms, 45 k-points): 50 s on 16 vCPUs (Intel Xeon).", "Our DFT code, DD-RSH-CAM's screened stand-in single point with band energies (10 atoms, 45 k-points, bands at 3 k-points): 1.7 min on 16 vCPUs (Intel Xeon).", "Our DFT code, r²SCAN single point, 2 runs (10 atoms): 9 s (45 k-points) and 19 s (180 k-points) on 4 vCPUs (AMD EPYC).", "Our DFT code, r²SCAN single point with band energies (10 atoms, 45 k-points, bands at 99 k-points): 7 s on 16 vCPUs (AMD EPYC).", "Our DFT code, r²SCAN single point with band energies, 2 runs (10 atoms, 45 k-points): 10 s (bands at 11 k-points) and 13 s (bands at 33 k-points) on 4 vCPUs (AMD EPYC).", "Our DFT code, HSE06 single point with band energies (10 atoms, 45 k-points, bands at 3 k-points): 38 s on 16 vCPUs (AMD EPYC).", "Our DFT code, r²SCAN single point with band energies (10 atoms, 100 k-points, bands at 4 k-points): 13 s on 4 vCPUs (Intel Xeon).", "Our DFT code, r²SCAN DFPT Γ-point phonons, permittivity and Born charges with their ground state (10 atoms, 84 k-points, further k-points of its own for the field's response): 57 s on 16 vCPUs (Intel Xeon).", "pydefect, finite-size charge corrections, 26 runs: 2 to 3 s each on 4 vCPUs, summing to 61 s.", "Its runs, timed or not, include those on the perfect crystal, and the semilocal search for the defect's structures."]}}